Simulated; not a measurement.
{"formula": "Ta3AlC2", "space_group": "P6_3/mmc", "property": "a calculation that gave no result", "of": {"calculation": "the Boltzmann equation for a metal", "settings": {"spin-orbit": true, "functional": "PBEsol"}}, "method": {"name": "An attempt at harmonic phonons and their coupling to the electrons by linear response in PBEsol, with spin–orbit coupling, and then at the Boltzmann equation", "program": "dft"}, "structure": {"cell": {"a": 3.088, "c": 19.189}, "sites": [["Ta", "2a", 0, 0, 0], ["Ta", "4f", "1/3", "2/3", 0.1342], ["Al", "2b", 0, 0, 0.25], ["C", "4f", "1/3", "2/3", 0.5682]], "relaxed_in": "r²SCAN", "starting_structure": "a measured one from the Crystallography Open Database"}, "ground_state": {"method": "r²SCAN", "program": "dft", "energy_above_hull_meV_per_atom": 0, "magnetic_order": "none"}, "notes_on_the_results": {"notes": ["It was stopped before it finished."]}, "run_times": {"this_calculation": ["PBEsol single point, 2 runs (12 atoms): 8 s (128 k-points) and 13 s (768 k-points) on 4 vCPUs (AMD EPYC).", "PBEsol relaxation (12 atoms, 288 k-points, 7 steps): 17 s on 4 vCPUs (AMD EPYC).", "PBEsol+SOC DFPT electron–phonon coupling with its ground state, Boltzmann resistivity and Eliashberg equations, unfinished (12 atoms, 432 k-points, 16-point q-mesh): 20 h on 60 vCPUs (Intel Xeon).", "Together these used 1200 vCPU-hours."]}}